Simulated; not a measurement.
{"formula": "Ta4WGeB2", "space_group": "I4/mcm", "property": "Bader charges", "method": {"name": "r²SCAN, with Bader's analysis of the density", "program": "our DFT code", "known_error": "In our tests on over 100 crystals, our DFT code's and VASP's mean charges of an element differed by 0.01 e in the median, and by about 0.3 e at most, in perchlorates, where our DFT code's match a calculation with all the electrons."}, "notes": ["A Bader charge is not an oxidation state: in a salt it's usually smaller, and in an alloy it also counts how the atoms share the space.", "Our own script averages the atoms' charges, and gives any maximum of the density on a bond between two like atoms of a non-metal or metalloid to those atoms.", "Electrons between the atoms, as in an electride, count as an atom's unless the density has a maximum there.", "The values leave out spin–orbit coupling."], "structure": {"cell": {"a": 6.185, "c": 11.596}, "sites": [["Ta", "16l", 0.166, 0.666, 0.1378], ["W", "4c", 0, 0, 0], ["Ge", "4a", 0, 0, 0.25], ["B", "8h", 0.3786, 0.8786, 0]], "relaxed_in": "r²SCAN", "starting_structure": "a calculated one, made by putting other elements into a structure from the Materials Project or the Crystallography Open Database and relaxing it with the learned potential PET-OMat"}, "values": {"mean_charges_e": {"Ta": 1.02, "W": 0.02, "Ge": -1.42, "B": -1.33}, "mean_basin_volumes_Å3": {"Ta": 14.3, "W": 15.4, "Ge": 17.3, "B": 10.6}}, "ground_state": {"method": "r²SCAN", "program": "our DFT code", "energy_above_hull_meV_per_atom": 0, "magnetic_order": "none"}, "run_times": {"this_property": ["Our DFT code, r²SCAN single point with Bader charges (16 atoms, 432 k-points): 63 s on 4 vCPUs (AMD EPYC)."]}}